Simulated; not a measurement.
{"formula": "LaNiRuSi2", "space_group": "I-4m2", "property": "Mössbauer parameters", "of": {"nucleus": "99Ru"}, "method": {"name": "r²SCAN", "program": "dft", "known_error": "In our tests its isomer shifts missed 11 measured ones by 0.06 mm/s on average, of a range of 1.9."}, "notes": ["The parameters are for atoms at rest. Velocities are for the γ ray of 89.4 keV. The coupling is eQVzz, for the excited level's tabulated quadrupole moment Q of +231 mb (Stone, IAEA, INDC(NDS)-0833, 2021).", "The isomer shift is against Ru metal, from the density at the nucleus by a straight line that is fitted to the measured shifts of 11 sites. Four of those are complex ions, which we calculated in salts of our own choice. We haven't compared this nucleus's calculated couplings with measured ones."], "structure": {"cell": {"a": 4.035, "c": 10.475}, "sites": [["La", "2a", 0, 0, 0], ["Ni", "2c", 0, 0.5, 0.25], ["Ru", "2d", 0, 0.5, 0.75], ["Si", "4e", 0, 0, 0.3661]], "relaxed_in": "r²SCAN", "starting_structure": "a calculated one from the Alexandria database"}, "values": {"sites": {"Ru": {"isomer_shift_mm_per_s": -0.24, "quadrupole_coupling_mm_per_s": -0.43, "Vzz_1e21_V_per_m2": -5.55, "asymmetry": 0, "Vzz_axis": "along c"}}}, "ground_state": {"method": "r²SCAN", "program": "dft", "energy_above_hull_meV_per_atom": 36, "magnetic_order": "none"}, "notes_on_the_results": {"notes": ["By Löwdin's projections, Ru's d orbitals hold 7.52 electrons, and dxy + dx²−y² − (dxz + dyz)/2 − dz² is −0.11, with z along the axis of Vzz. These counts move charge from anions to cations, so they compare only between sites with like neighbours, and to about 0.03 electron. A positive imbalance makes Vzz more positive, but uneven p orbitals, which aren't counted, often outweigh it."]}, "run_times": {"this_property": ["r²SCAN single point with electric field gradients, 2 runs (5 atoms): 29 s (2,304 k-points) and 46 s (4,608 k-points) on 4 vCPUs (AMD EPYC).", "r²SCAN single point (5 atoms, 972 k-points): 18 s on 4 vCPUs (AMD EPYC).", "Together these used 6.2 vCPU-minutes."]}}